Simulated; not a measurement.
{"formula": "Yb2Cr2C3", "space_group": "C2/m", "property": "relaxed structure and formation energy", "method": {"name": "r²SCAN", "program": "our DFT code", "known_error": "On magnetic metals in our tests, it missed measured formation enthalpies by 0.08 eV per atom and volumes by 2% on average."}, "notes": ["The values with spin–orbit coupling rest on a further run, with no atom moved and the spins started along c. All the others leave it out. In our tests on six compounds, our DFT code and VASP differed by 0.01 eV per atom on average in the coupling's effect on the formation energy.", "The hull is built from a list of measured and predicted phases of these elements, in the same method. Most of those were relaxed by a learned potential and then loosely by DFT, which in a few left the potential's cell as it was.", "In our tests the cohesive energies of 22 transition metals missed by 0.4 eV per atom on average, and a compound carries its elements' errors in proportion.", "The states at the Fermi level are averaged over about 0.1 eV.", "A label such as C1 counts that element's sites, in the structure's order.", "Our list of phases has no other structure of this formula, so none was compared.", "r²SCAN binds trivalent Yb too weakly, by about 0.6 eV for each Yb atom beyond its usual error, and divalent YbCl₂ by 0.4, in our tests against measurement. It also puts Yb's filled 4f levels too high, which narrows the gap of a compound of divalent Yb or closes it. r²SCAN puts the magnetic metals Cr, Fe and Co too low in energy beside many of their compounds, so one that has been made can seem unstable, most of all where that element is among its competing phases. In our tests, the formation energies of CoSb, Co₂P, Zr₂Co, HfCo₂, FeGe, FeSi and Cr₃Si lay about 0.1 to 0.2 eV per atom above measured ones, but those of Pt's alloys with Cr or Fe (CrPt₃, FePt, FePt₃ and Fe₃Pt) lay about as far below.", "r²SCAN can give a metal moments that are too large, or that the real one lacks, and can choose the wrong order."], "caution": "Some of these results are doubtful; see the notes after them.", "values": {"formation_energy_eV_per_atom": -0.251, "energy_above_hull_meV_per_atom": 0, "cohesive_energy_eV_per_atom": 5.09, "band_gap_eV": 0.0, "states_at_fermi_level_per_eV_per_atom": 0.51, "unenhanced_sommerfeld_coefficient_mJ_per_K2_per_mol_of_atoms": 1.21, "density_g_per_cm3": 8.65, "volume_Å3_per_atom": 13.33, "magnetic_order": "antiferromagnetic", "kind_of_order_is_decided_in_this_method": false, "net_moment_μB_per_formula_unit": 0.0, "formation_energy_with_spin_orbit_eV_per_atom": -0.271, "band_gap_with_spin_orbit_eV": 0.0, "states_at_fermi_level_with_spin_orbit_per_eV_per_atom": 0.94, "dimensions_of_bonding": 3, "is_polar": false, "nearest_neighbours_Å": {"Cr–C": 1.85, "Yb–C": 2.45}, "neighbours": {"Yb": "6 C (3 at 2.45 to 2.47 and 3 at 2.82 to 2.97 Å), 5 Cr (1 at 2.98, 2 at 3.05 and 2 at 3.11 Å) and 6 Yb at 3.29 to 3.58 Å [1 more C at 3.35 Å]", "Cr": "4 C (1 at 1.85, 2 at 1.94 and 1 at 1.98 Å), 2 Cr at 2.58 Å and 5 Yb (1 at 2.98, 2 at 3.05 and 2 at 3.11 Å)", "C1": "2 Cr at 1.85 Å (180° apart) and 4 Yb at 2.47 Å", "C2": "3 Cr (2 at 1.94 and 1 at 1.98 Å) and 4 Yb (1 at 2.45, 2 at 2.82 and 1 at 2.97 Å)"}, "lowest_mixture_of_other_formulas": [{"formula": "Yb2C3", "space_group": "P2_1/c", "share_of_atoms": 0.714, "formation_energy_eV_per_atom": -0.347, "structure_is_by_analogy": true}, {"formula": "Cr", "share_of_atoms": 0.286}], "energy_above_that_mixture_meV_per_atom": -4}, "structure": {"cell": {"a": 10.198, "b": 3.473, "c": 5.482, "beta": 106.07}, "sites": [["Yb", "4i", 0.3975, 0, 0.6854], ["Cr", "4i", 0.1579, 0, 0.8957], ["C", "2a", 0, 0, 0], ["C", "4i", 0.3016, 0, 0.2229]], "relaxed_in": "r²SCAN", "before_relaxation": {"source": "a calculated one from the Materials Project", "space_group": "C2/m", "cell": {"a": 10.194, "b": 3.552, "c": 5.541, "beta": 105.57}, "sites": [["Yb", "4i", 0.4008, 0, 0.685], ["Cr", "4i", 0.1582, 0, 0.9026], ["C", "2a", 0, 0, 0], ["C", "4i", 0.3109, 0, 0.2067]]}}, "notes_on_the_results": {"notes": ["DFT reaches this structure both by itself and after a learned potential has taken the relaxation's first steps. No distortion of lower symmetry was looked for, except any that an order of spins or orbitals brings, so the crystal may be unstable against one.", "Through its 6 C, Yb shares edges with 6 Yb and 5 Cr, and corners with 6 Yb (Yb–C–Yb 137 to 180°) and 6 Cr. Through its 4 C, Cr shares edges with 5 Yb and 2 Cr, and corners with 6 Yb and 3 Cr (Cr–C–Cr 127 to 180°).", "The formation energy is relative to fcc Yb, antiferromagnetic bcc Cr and graphite.", "The relaxed crystal is itself among the listed phases, one from the Materials Project, and the Materials Project or the COD lists a sample in its space group.", "The magnetic order is undecided, since the lowest states are too close to rank with confidence.", "Spin–orbit coupling's change in the states at the Fermi level is so large that it may come from a sharp peak in the density of states, and is then unreliable."]}, "run_times": {"relaxation_and_ground_state": ["Our DFT code, r²SCAN single point, 3 runs (7 atoms): from 18 s (525 k-points, light settings) to 94 s (120 k-points, spin-polarised) on 4 vCPUs (AMD EPYC), summing to 2.6 min.", "Our DFT code, r²SCAN single point, 28 runs (spin-polarised): from 26 s (7 atoms, 432 k-points, light settings) to 4.8 min (14 atoms, 288 k-points, light settings) on 16 vCPUs (AMD EPYC), summing to 40 min.", "Our DFT code, r²SCAN single point (14 atoms, 288 k-points, spin-polarised, light settings): 4.7 min on 32 vCPUs (AMD EPYC).", "Our DFT code, r²SCAN relaxation, 5 runs (spin-polarised): from 83 s (7 atoms, 192 k-points, 7 steps) to 8.1 min (14 atoms, 225 k-points, 8 steps) on 16 vCPUs (AMD EPYC), summing to 24 min.", "Our DFT code, r²SCAN single point with band energies (14 atoms, 512 k-points, bands at 314 k-points, spin-polarised): 2.6 min on 16 vCPUs (AMD EPYC).", "Our DFT code, r²SCAN single point with density of states (14 atoms, 135 k-points, 1,080-point k-mesh for the density of states, spin-polarised): 44 s on 16 vCPUs (AMD EPYC).", "Our DFT code, r²SCAN+SOC single point with density of states (14 atoms, 135 k-points, 1,080-point k-mesh for the density of states): 33 min on 16 vCPUs (AMD EPYC).", "Together these used 29 vCPU-hours."]}}